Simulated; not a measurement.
{"formula": "Mg3Rh3Sb", "space_group": "R-3m", "property": "Bader charges", "method": {"name": "r²SCAN, with Bader's analysis of the density", "program": "our DFT code", "known_error": "In our tests on over 100 crystals, our DFT code's and VASP's mean charges of an element differed by 0.01 e in the median, and by about 0.3 e at most, in perchlorates, where our DFT code's match a calculation with all the electrons."}, "notes": ["A Bader charge is not an oxidation state: in a salt it's usually smaller, and in an alloy it also counts how the atoms share the space.", "Our own script averages the atoms' charges, and gives any maximum of the density on a bond between two like atoms of a non-metal or metalloid to those atoms.", "Electrons between the atoms, as in an electride, count as an atom's unless the density has a maximum there.", "The values leave out spin–orbit coupling."], "values": {"mean_charges_e": {"Mg": 1.57, "Rh": -1.55, "Sb": -0.06}, "mean_basin_volumes_Å3": {"Mg": 5.9, "Rh": 26.1, "Sb": 23.5}}, "structure": {"cell": {"a": 8.739, "c": 5.412}, "sites": [["Mg", "9d", 0.5, 0, 0.5], ["Rh", "9e", 0.5, 0, 0], ["Sb", "3b", 0, 0, 0.5]], "relaxed_in": "r²SCAN", "starting_structure": "a calculated one from the Alexandria database"}, "ground_state": {"method": "r²SCAN", "program": "our DFT code", "energy_above_hull_meV_per_atom": 41, "magnetic_order": "none"}, "run_times": {"this_property": ["Our DFT code, r²SCAN single point with Bader charges (7 atoms, 9×9×9 k-mesh): 17 s on 4 vCPUs (AMD EPYC)."]}}